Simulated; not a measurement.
{"formula": "ZnZrNb2O8", "space_group": "P2", "property": "Seebeck coefficient against doping and temperature", "of": {"carriers": "electrons"}, "method": {"name": "Boltzmann equation at a constant relaxation time, on HSE06's bands with spin–orbit coupling, as our own script fitted them to its levels and r²SCAN's", "program": "The DFT code and BoltzTraP2 26.3.1", "known_error": "In our only tests with gaps over 1 eV in r²SCAN, on three oxides and TiCoSb, whose gaps reach 2.2 eV, it fell short of all 14 measured coefficients, typically by a third."}, "notes": ["BoltzTraP2 interpolated the bands from 314 k-points that symmetry leaves distinct, and misses further points near the edges by about 1 meV.", "Each mass is that of one parabolic band with as many electrons and the same conductivity or Seebeck coefficient.", "The values without an axis are for grains of all orientations side by side. In so low a symmetry the axes are the conductivity's principal ones, which are found anew at each doping and temperature.", "While one sign of carrier conducts, the coefficient depends on how the relaxation time changes with energy, and not on its length. The second set of values has scattering in proportion to the density of states, which in doped crystals missed measurements by more, nearly always falling short, and sometimes had the wrong sign.", "Doping only moves the Fermi level in the static crystal's bands, which is crude at 10²¹ per cm³. Phonon drag and polarons are left out, and whether the crystal can be so doped or so heated isn't calculated.", "The remaining notes are on the crystal's structure and ground state.", "In a wide-gap oxide of Ti, V, Nb, Ta, Mo or W, the gap in r²SCAN is typically 0 to 15% below the measured edge of absorption, by our tests."], "caution": "Some of these results are doubtful; see the notes after them.", "structure": {"cell": {"a": 4.822, "b": 5.733, "c": 5.06, "beta": 91.12}, "sites": [["Zn", "1a", 0, 0, 0], ["Zr", "1b", 0, 0.3766, 0.5], ["Nb", "1c", 0.5, 0.5244, 0], ["Nb", "1d", 0.5, 0.8899, 0.5], ["O", "2e", 0.233, 0.0843, 0.3406], ["O", "2e", 0.2424, 0.3191, 0.838], ["O", "2e", 0.2771, 0.5901, 0.3168], ["O", "2e", 0.285, 0.8039, 0.8114]], "relaxed_in": "r²SCAN", "starting_structure": "a calculated one from the Materials Project"}, "values": {"net_doping_per_cm3": [1e+18, 1e+19, 1e+20, 1e+21], "seebeck_coefficient_microvolt_per_K": {"300 K": [-676, -478, -284, -119], "600 K": [-777, -579, -382, -194], "900 K": [-828, -630, -432, -238]}, "seebeck_coefficient_with_scattering_by_density_of_states_microvolt_per_K": {"300 K": [-591, -393, -202, -45], "600 K": [-700, -502, -305, -123], "900 K": [-765, -567, -370, -180]}, "seebeck_coefficient_by_axis_microvolt_per_K": {"best conducting": {"300 K": [-655, -457, -263, -142], "600 K": [-796, -598, -400, -208], "900 K": [-841, -642, -444, -248]}, "second": {"300 K": [-705, -507, -313, -95], "600 K": [-758, -560, -363, -179], "900 K": [-816, -618, -420, -228]}, "third": {"300 K": [-670, -473, -280, -114], "600 K": [-770, -572, -375, -187], "900 K": [-821, -623, -425, -231]}}, "conductivity_over_relaxation_time_1e18_per_ohm_m_s": {"300 K": [0.012, 0.12, 1.2, 9.3], "600 K": [0.0077, 0.077, 0.76, 6.7], "900 K": [0.0056, 0.056, 0.56, 5.2]}, "conductivity_over_relaxation_time_by_axis_1e18_per_ohm_m_s": {"best conducting": {"300 K": [0.016, 0.16, 1.6, 12], "600 K": [0.01, 0.1, 0.99, 9.2], "900 K": [0.0079, 0.079, 0.78, 7.4]}, "second": {"300 K": [0.013, 0.13, 1.3, 11], "600 K": [0.0088, 0.088, 0.86, 7.1], "900 K": [0.006, 0.06, 0.59, 5.4]}, "third": {"300 K": [0.007, 0.069, 0.67, 5.2], "600 K": [0.0042, 0.042, 0.42, 3.6], "900 K": [0.003, 0.03, 0.3, 2.7]}}, "fermi_level_above_the_conduction_band_bottom_eV": {"300 K": [-0.13, -0.08, -0.01, 0.07], "600 K": [-0.35, -0.23, -0.11, 0.02], "900 K": [-0.58, -0.4, -0.22, -0.04]}, "conductivity_mass_in_electron_masses": {"300 K": [2.3, 2.3, 2.4, 3.0], "600 K": [3.7, 3.7, 3.7, 4.2], "900 K": [5.0, 5.0, 5.0, 5.4]}, "seebeck_mass_in_electron_masses": {"300 K": [4.1, 4.1, 4.2, 4.5], "600 K": [4.5, 4.5, 4.5, 4.6], "900 K": [4.5, 4.5, 4.5, 4.4]}, "highest_power_factor_over_relaxation_time_1e10_W_per_m_K2_s": {"300 K": 14, "600 K": 25, "900 K": 29}, "doping_at_that_power_factor_per_cm3": {"300 K": 6e+20, "600 K": 1e+21, "900 K": 1e+21}, "seebeck_coefficient_at_that_power_factor_microvolt_per_K": {"300 K": -155, "600 K": -194, "900 K": -238}, "gap_of_these_bands_eV": 4.86}, "ground_state": {"method": "r²SCAN", "program": "dft", "energy_above_hull_meV_per_atom": 17, "magnetic_order": "none"}, "notes_on_the_results": {"notes": ["The bands are r²SCAN's, corrected by a fit to HSE06's own levels at 45 k-points. Near the edges the fit misses a point that is left out of it by about 4 meV, on average.", "The bands have a gap of 4.86 eV, against a gap of 3.76 eV in r²SCAN with spin–orbit coupling.", "Within 0.3 eV of their bottom, the conduction bands have minima at Γ (one valley), at the zone-boundary point k = (0, 0, 0.5) (one valley, 0.01 eV higher), at a point near k = (0.02, 0, 0.14) (2 valleys, in one spin–orbit branch, 0.17 eV higher), at a point near k = (0.04, 0, 0.36) (2 valleys, in one spin–orbit branch, 0.21 eV higher) and further off at other points. Here k is in the reciprocal axes of the conventional cell. Valleys with a barrier of under 15 meV between them count as one. Where the coupling parts the spins, a valley that is named for a point may lie beside it.", "The highest power factor is sought among the dopings of 10¹⁷ to 10²¹ per cm³ that give the coefficient the carriers' own sign, and leave the Fermi level within 0.5 eV of the gap. At 600 and 900 K it is still rising at one of those limits."]}, "run_times": {"this_property": ["r²SCAN+SOC single point with band energies, 6 runs (12 atoms, 72 k-points): from 7 s (bands at 12 k-points) to 54 s (bands at 100 k-points) on 16 vCPUs, summing to 2.5 min.", "Gaussian-process model of a hybrid's correction to the bands, 3 runs: 4 to 5 s each on 4 vCPUs (Intel Xeon), summing to 13 s.", "HSE06+SOC single point with band energies, 2 runs (12 atoms, 36 k-points, light settings): 79 s (bands at 13 k-points) and 81 s (bands at 18 k-points) on 16 vCPUs.", "BoltzTraP2, band interpolation and Boltzmann transport (12 atoms, 26 bands, 314 irreducible k-points): 11 s on 4 vCPUs (Intel Xeon).", "BoltzTraP2, band interpolation and search for valleys (12 atoms, 26 bands, 314 irreducible k-points): 3 s on 4 vCPUs (Intel Xeon).", "Together these used 85 vCPU-minutes."]}}